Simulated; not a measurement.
{"formula": "Ti2Ni2AlBi", "space_group": "I-42d", "property": "point defect", "of": {"defect": "Te on Bi's site"}, "method": {"name": "r²SCAN supercell at one k-point, searched from several starting structures in PBEsol, corrected for its size, and set against HSE06's band edges", "program": "VASP 6.6.1, with our DFT code for the band edges and the permittivity, and pydefect 0.10.1 for the correction"}, "notes": ["Charges from +1 to −1 were calculated, in a supercell of 60 atoms whose images lie 11.0 Å apart. There, at one mean-value k-point, away from Γ, VASP relaxed ten defect structures with PBEsol, and then, with r²SCAN, the best at each charge that the defect held. A relaxation stops, often at its first step in the second functional, once it is predicted to gain under 4 meV more in the first or 8 meV in the second, and that gain is counted. One that runs out of steps may have up to 50 meV left. The size correction (after Kumagai and Oba) uses a static permittivity of 30.", "Only the nearest neighbours are listed, so longer bonds may be left out.", "The remaining notes are on the crystal's structure and ground state.", "Without spin–orbit coupling, the gap in r²SCAN of a compound of Pb, Bi or Po can be far wider than the real one, as it is in PbTe and Bi₂Te₃."], "caution": "Some of these results are doubtful; see the notes after them.", "structure": {"cell": {"a": 5.872, "c": 11.739}, "sites": [["Ti", "8c", 0, 0, 0.2409], ["Ni", "8d", 0.2318, 0.25, 0.125], ["Al", "4a", 0, 0, 0], ["Bi", "4b", 0, 0, 0.5]], "relaxed_in": "r²SCAN", "starting_structure": "a calculated one from the Open Quantum Materials Database"}, "values": {"host_band_gap_eV": 0.66, "stable_charges": [1, 0], "transition_levels": [{"charges": "+1/0", "above_valence_band_eV": 0.65, "below_conduction_band_eV": 0.01, "kind": "shallow donor"}], "formation_energy_with_fermi_level_at_valence_band_top_eV": {"+1": -0.16, "0": 0.49}, "formation_energy_with_fermi_level_in_mid_gap_eV": 0.17, "growth_for_these_energies": {"favours_the_defect": "most", "chemical_potentials_from_elements_at_0_K_eV": {"Te": -1.24, "Bi": -0.05}, "in_equilibrium_with": ["the phases into which the crystal would decompose, in its place", "solid Ti₅Bi₄ from Alexandria", "solid Ti₅Te₄ from the Materials Project"]}}, "ground_state": {"method": "r²SCAN", "program": "our DFT code", "energy_above_hull_meV_per_atom": 49, "magnetic_order": "none"}, "notes_on_the_results": {"notes": ["Aligned by the mean electrostatic potential, HSE06's valence-band top lies 0.15 eV below r²SCAN's, and its conduction-band bottom 0.07 eV below r²SCAN's, whose gap is 0.58 eV with the supercell's settings. These values leave out spin–orbit coupling, which hardly changes the ground state's gap. Unless it is said below, a deep level stays put while those edges move, so its depth changes by that edge's shift.", "The level (+1/0) is shallow: no deeper state of its electron was found by a search that began in PBEsol, and a hydrogen-like model with a calculated band mass of 0.79 free-electron masses binds it by roughly 0.012 eV.", "At a charge of +1, it has 4 Ni at 2.54 Å and 6 Ti at 2.94 to 3.04 Å, where Bi had 4 Ni at 2.61 Å and 6 Ti at 2.94 to 3.04 Å.", "These energies put the crystal 49 meV per atom above its competing phases of other formulas, so it is taken as level with them, which narrows the chemical potentials' range or fixes them.", "This method can miss carriers that trap themselves on low-spin Co in its oxides, so it may miss one on Ni here, and a shallow level may in truth be deep. At a charge of −1 the extra electrons spread widely from each of the search's usual starting structures that settled in PBEsol, whose conduction band lies too low. So four distorted starting structures were relaxed again at a k-point where that band lies 0.22 eV higher. None gave a settled structure with those electrons localised in the gap. A DX centre isn't ruled out.", "With the Fermi level less than 0.16 eV above the valence-band top its energy is below zero, so it would form until it had pushed the Fermi level back."], "on_the_method": {"known_error": "Twenty donors' levels were 0.15 eV from measured ones on average, but the seven deeper than 0.1 eV were 0.4 off and the worst 1.4; formation energies were 0.5 eV off for Schottky and Frenkel pairs, nearly all in halides, and a like calculation of neutral oxygen vacancies was 0.8 eV off."}}, "run_times": {"this_property": ["Our DFT code, r²SCAN single point (12 atoms, 75 k-points): 6 s on 4 vCPUs (AMD EPYC).", "Our DFT code, HSE06 single point with band energies (12 atoms, 75 k-points, bands at 3 k-points): 64 s on 16 vCPUs (AMD EPYC).", "Our DFT code, r²SCAN single point with band energies (12 atoms, 5×5×5 k-mesh, bands at 4 k-points): 17 s on 4 vCPUs (Intel Xeon).", "Our DFT code, r²SCAN DFPT Γ-point phonons, permittivity and Born charges with their ground state (12 atoms, 200 k-points, further k-points of its own for the field's response): 92 s on 16 vCPUs (AMD EPYC).", "pydefect, finite-size charge corrections, 9 runs: 2 s each on 4 vCPUs (AMD EPYC), summing to 18 s.", "Its runs, timed or not, include those on the perfect crystal, and any on an element, but not those behind its hull of competing phases."]}}